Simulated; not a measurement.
{"formula": "Tl2CuCo3F12", "space_group": "P1", "property": "orbital make-up of the electronic states", "method": {"name": "r²SCAN+U (U = 2.3 eV on Co), with Löwdin's projections of the states", "program": "our DFT code", "known_error": "In our tests on eleven compounds of Cr to Ni, VASP's U, which acts on other orbitals than our DFT code's, gave the d states 1 to 9 points more of the valence edge, in one made the lowest empty state another band's, and moved the d states' centre up by up to 0.4 eV and the anion's p down by up to 0.6 in the five where those were compared, while another choice of orbitals often changes a share by 10 to 60% of itself."}, "notes": ["Our DFT code projects the states on free atoms' orbitals, made orthogonal by Löwdin's method, and our own script averages over energy, so counts and shares are approximate.", "A shell's centre is the mean energy of the middle 80% of its filled states, over all its element's atoms, and its marks are the means around their 10% and 90% points. Its count includes its share of the bonds, so a formally empty shell has one too.", "What a shell has below the lowest energy that is counted, as in the 2s bands of N, O and F, is left out, so its count can be short.", "Energies are from the valence-band top, and states are counted down to −12 eV, or −17 for Tl 6s. A shell may have gaps between its marks, so its centre is a mean and needn't be a level. Weight in a distant band can pull a mark far out, and the centre too.", "The U lowers the filled states of the shell that it acts on and raises the empty ones, so these figures depend on its size.", "The shares of the highest filled and the lowest empty state are means over any states that are degenerate with them. Those within 0.3 eV can differ, since a flatter band nearby can outweigh that state.", "The rest of the states lies in shells that aren't named, such as most elements' outer s, or in no orbital, as between the atoms. Most metals' empty p shells aren't projected on, so their neighbours' counts and shares take in part of that weight.", "These states are calculated without spin–orbit coupling, which would split Tl 6p.", "The remaining notes are on the crystal's structure and ground state.", "r²SCAN+U can choose the wrong magnetic order, or give one to a crystal that really has none.", "With a U, an order of the d orbitals can distort a crystal far more than it really does."], "caution": "The crystal's structure or ground state is in some doubt; see the notes after the results.", "values": {"filled_shells": {"Tl 6s": {"electrons_per_atom": 1.9, "centre_eV": -3.14, "lower_mark_eV": -5.4, "upper_mark_eV": -1.8}, "Tl 6p": {"electrons_per_atom": 0.3, "centre_eV": -3.92, "lower_mark_eV": -5.7, "upper_mark_eV": -1.9}, "Cu 3d": {"electrons_per_atom": 9.1, "centre_eV": -2.09, "lower_mark_eV": -5.2, "upper_mark_eV": -0.7}, "Co 3d": {"electrons_per_atom": 6.8, "centre_eV": -4.63, "lower_mark_eV": -7.9, "upper_mark_eV": -0.9}, "F 2p": {"electrons_per_atom": 5.7, "centre_eV": -4.12, "lower_mark_eV": -6.2, "upper_mark_eV": -2.3}}, "shares_within_0.3_eV_of_the_valence_band_top_percent": {"Co 3d": 59, "Cu 3d": 25, "F 2p": 14, "the rest": 1}, "shares_within_0.3_eV_of_the_conduction_band_bottom_percent": {"Co 3d": 85, "F 2p": 12, "Cu 3d": 2, "the rest": 1}, "shares_of_the_highest_filled_state_percent": {"Cu 3d": 73, "F 2p": 19, "Co 3d": 5, "the rest": 3}, "shares_of_the_lowest_empty_state_percent": {"Co 3d": 88, "F 2p": 11}}, "structure": {"cell": {"a": 7.175, "b": 7.193, "c": 7.346, "alpha": 91.12, "beta": 118.41, "gamma": 119.23}, "sites": [["Tl", "1a", 0, 0, 0], ["Tl", "1a", 0.4967, 0.7329, 0.2544], ["Cu", "1a", 0.341, 0.487, 0.6644], ["Co", "1a", 0.3446, 0.9933, 0.6651], ["Co", "1a", 0.843, 0.4829, 0.6604], ["Co", "1a", 0.846, 0.4887, 0.1664], ["F", "1a", 0.0808, 0.4175, 0.3095], ["F", "1a", 0.0943, 0.824, 0.7221], ["F", "1a", 0.114, 0.4264, 0.7498], ["F", "1a", 0.1145, 0.8078, 0.3582], ["F", "1a", 0.2132, 0.1764, 0.5849], ["F", "1a", 0.4737, 0.8039, 0.742], ["F", "1a", 0.5815, 0.1791, 0.9715], ["F", "1a", 0.5941, 0.57, 0.6008], ["F", "1a", 0.5966, 0.1564, 0.6103], ["F", "1a", 0.6399, 0.5921, 0.0176], ["F", "1a", 0.7062, 0.4248, 0.3427], ["F", "1a", 0.9851, 0.5815, 0.9834]], "relaxed_in": "r²SCAN+U (U = 2.3 eV on Co)", "starting_structure": "a calculated one from the Alexandria database"}, "ground_state": {"method": "r²SCAN+U", "program": "our DFT code", "energy_above_hull_meV_per_atom": 51, "magnetic_order": "antiferromagnetic", "kind_of_order_is_decided_in_this_method": false}, "notes_on_the_results": {"notes": ["The remaining notes are on the crystal's structure and ground state.", "The crystal's relaxation began in space group R-3m with 18 atoms in the primitive cell, and didn't keep that symmetry.", "The magnetic order is undecided, since the order that was lowest in rougher runs has no final run on this structure.", "The pattern of the opposed spins is in doubt, since the order that was lowest in rougher runs seems to lack a change of structure by which the ground state gained.", "The electrons with a U may settle in several states, and this is the lowest that a search found in this cell.", "The crystal has moments on Cu, which has no U, and in our tests on such compounds the gap in r²SCAN+U was typically a third of HSE06's."]}, "run_times": {"this_property": ["Our DFT code, r²SCAN+U single point with density of states (36 atoms, 75 k-points, 405-point k-mesh for the density of states, spin-polarised): 30 min on 16 vCPUs (Intel Xeon)."]}}